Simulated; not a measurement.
{"formula": "Ag4MnCl6F", "space_group": "F-43m", "property": "magnetocrystalline anisotropy and orbital moments", "method": {"name": "r²SCAN with spin–orbit coupling, by second variation with a local stand-in for r²SCAN's exchange–correlation kernel in the spins' response", "program": "dft", "known_error": "On 20 ferromagnetic metals in our tests, given their measured structures and orders, it had the measured easy direction for 15 and the anisotropy constant within a factor of two for 10, but another order can reverse its sign."}, "notes": ["The finest k-mesh has 125 points, with 175 empty bands and a smearing of 0.1 eV.", "By its cubic symmetry the crystal has no anisotropy of second order.", "The remaining notes are on the crystal's structure and ground state.", "r²SCAN+U+rVV10 can choose the wrong magnetic order, or give one to a crystal that really has none."], "caution": "The crystal's structure or ground state is in some doubt; see the notes after the results.", "structure": {"cell": {"a": 10.841}, "sites": [["Ag", "16e", 0.3725, 0.3725, 0.3725], ["Mn", "4a", 0, 0, 0], ["Cl", "24f", 0.2267, 0, 0], ["F", "4c", 0.25, 0.25, 0.25]], "relaxed_in": "r²SCAN+U+rVV10 (U = 1.7 eV on Mn)", "starting_structure": "a calculated one, made by putting other elements into a structure from the Materials Project or the Crystallography Open Database and relaxing it with the learned potential PET-OMat"}, "values": {"anisotropy_constant_MJ_per_m3": null}, "ground_state": {"method": "r²SCAN+U+rVV10", "program": "dft", "energy_above_hull_meV_per_atom": 193, "magnetic_order": "ferromagnetic"}, "notes_on_the_results": {"notes": ["None of the figures below is given as a value, since it is an oxide or a halide that comes out as a metal, which is often false and then spoils the anisotropy.", "Spin–orbit coupling is added to the collinear state by second variation. In r²SCAN the spin moments within atomic spheres are Ag −0.05, Mn 4.04 μB. This calculation leaves out the U, so its moments and gap differ from the ground state's. The net spin moment gives μ₀M = 0.15 T.", "Orbital moments within atomic spheres, in second variation, with the spins along a, and positive where parallel to the atom's spin: Ag 0.018; Mn −0.010; Cl −0.002 μB.", "The remaining notes are on the crystal's structure and ground state.", "The Mn ions lie on a symmetry axis and, by a rough count from the net moment, may have their d level partly filled. Uniform strains that split it led to no clearly lower state, but no run started from a Jahn–Teller distortion that alternates from ion to ion. So r²SCAN+U+rVV10 could have missed a gap that needs such a distortion, or an order of the orbitals or charges.", "The ground state's Fermi level lies about 0.2 eV below a gap of about 2.2 eV, with 1 hole between them for every 12 atoms.", "The crystal comes out as a metal with its U, which suits insulators: a U favours moments, and an order of charges or orbitals that would open a gap can be missed."]}, "run_times": {"this_property": ["r²SCAN single point with force-theorem magnetic anisotropy (12 atoms, 5×5×5 k-mesh, spin-polarised): 2.5 min on 4 vCPUs (Intel Xeon)."]}}